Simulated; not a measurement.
{"formula": "YCu3S3", "space_group": "R-3", "property": "electric field gradients and quadrupole couplings", "method": {"name": "r²SCAN", "program": "dft", "known_error": "In our tests on 74 crystals, 83 quadrupole couplings of various elements lay typically 10% from the measured ones, and within 25% four times in five, though small ones can be far off."}, "notes": ["The gradients are for atoms at rest. Vzz is the tensor's principal value of largest size. A coupling is the size of eQVzz/h, for the isotope's tabulated quadrupole moment Q (Stone, IAEA, INDC(NDS)-0833, 2021).", "The remaining notes are on the crystal's structure and ground state.", "r²SCAN puts Cu's and Ag's filled d levels too high, so such a compound's gap is typically 0.6 to 1.1 eV too narrow, and can close."], "structure": {"cell": {"a": 6.658, "c": 19.115}, "sites": [["Y", "6c", 0, 0, 0.1665], ["Cu", "18f", 0.0001, 0.3389, 0.6237], ["S", "18f", -0.0002, 0.334, 0.0824]], "relaxed_in": "r²SCAN", "starting_structure": "a calculated one from the Materials Project"}, "values": {"sites": {"Y": {"Vzz_1e21_V_per_m2": 0.134, "asymmetry": 0.0}, "Cu": {"Vzz_1e21_V_per_m2": 1.39, "asymmetry": 0.32, "Vzz_axis": "towards a neighbouring S", "isotope": "63Cu", "quadrupole_coupling_size_MHz": 7.38, "highest_NQR_line_MHz": 3.75}, "S": {"Vzz_1e21_V_per_m2": 0.89, "asymmetry": 0.38, "isotope": "33S", "quadrupole_coupling_size_MHz": 1.49, "highest_NQR_line_MHz": 0.763}}}, "ground_state": {"method": "r²SCAN", "program": "dft", "energy_above_hull_meV_per_atom": 0, "magnetic_order": "none"}, "notes_on_the_results": {"notes": ["By Löwdin's projections, Cu's d orbitals hold 9.80 electrons, and dxy + dx²−y² − (dxz + dyz)/2 − dz² is +0.02, with z along the axis of Vzz. These counts move charge from anions to cations, so they compare only between sites with like neighbours, and to about 0.03 electron. A positive imbalance makes Vzz more positive, but uneven p orbitals, which aren't counted, often outweigh it.", "The remaining notes are on the crystal's structure and ground state.", "An estimate puts this formula's other structure higher. It rests on a stored DFT result in the DFT code's r²SCAN+rVV10, shifted by a fit to the scale of the DFT code's r²SCAN. Only the shift depends on a structure that a learned potential relaxed."]}, "run_times": {"this_property": ["r²SCAN single point with electric field gradients (14 atoms, 196 k-points): 20 s on 4 vCPUs (AMD EPYC).", "r²SCAN single point (14 atoms, 196 k-points): 28 s on 4 vCPUs (AMD EPYC).", "Together these used 3.2 vCPU-minutes."]}}